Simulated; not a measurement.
{"formula": "Ba2LaMnSe5", "space_group": "Cmc2_1", "property": "band gap and magnetic moments under pressure", "method": {"name": "r²SCAN+rVV10, from cells of slightly less and more volume with the shape and atoms relaxed, at 0 K", "program": "dft", "known_error": "In our tests of r²SCAN on nine mostly stiff crystals without moments, the gap's dE/d ln V was on average 1.0 eV from the measured one and its dE/dP 7 meV per GPa, though a soft crystal's error per GPa can be many times that, and those tests say nothing of a magnet's slopes."}, "notes": ["The remaining notes are on the crystal's structure and ground state.", "r²SCAN+rVV10 can choose the wrong magnetic order, or give one to a crystal that really has none."], "caution": "Some of these results are doubtful; see the notes after them.", "structure": {"cell": {"a": 4.439, "b": 18.279, "c": 13.361}, "sites": [["Ba", "4a", 0, 0.1188, 0], ["Ba", "4a", 0, 0.1277, 0.3445], ["La", "4a", 0, 0.1899, 0.6576], ["Mn", "4a", 0, 0.4554, 0.2596], ["Se", "4a", 0, 0.0211, 0.6787], ["Se", "4a", 0, 0.3076, 0.0099], ["Se", "4a", 0, 0.3252, 0.3172], ["Se", "4a", 0, 0.3462, 0.6725], ["Se", "4a", 0, 0.4942, 0.9238]], "relaxed_in": "r²SCAN+rVV10", "starting_structure": "a calculated one from the Alexandria database"}, "values": {"gap_slope_with_pressure_meV_per_GPa": 10.7, "gap_slope_with_log_volume_eV": -0.42, "least_direct_gap_slope_with_log_volume_eV": -0.31, "log_moment_slope_with_log_volume": -0.02, "hydrostatic_bulk_modulus_GPa": 38.6}, "ground_state": {"method": "r²SCAN+rVV10", "program": "dft", "energy_above_hull_meV_per_atom": 76, "band_gap_eV": 0.27, "magnetic_order": "antiferromagnetic"}, "notes_on_the_results": {"notes": ["With 1% less and more volume (steps of 0.01 in ln V), and the shape and atoms relaxed, in the same magnetic order, the pressure changes by +0.39 and −0.38 GPa, which is a bulk modulus of 38.6 GPa. Each 1% of volume changes a by 0.13%, b by 0.48% and c by 0.39%.", "The r²SCAN+rVV10 gap changes by +4 meV when squeezed and by −4 meV when stretched, so dE/d ln V is −0.42 eV and dE/dP is 10.7 meV per GPa.", "The least direct gap changes by +3 meV when squeezed and by −3 meV when stretched, so its dE/d ln V is −0.31 eV and its dE/dP is 8.0 meV per GPa.", "The integral of the spin density's size, which is 0.54 μB per atom, changes by +0.01% when squeezed and by −0.03% when stretched, so d ln m/d ln V is −0.02.", "A slope of under 1 eV in the volume is within the method's error, so even its sign is unsure.", "The remaining notes are on the crystal's structure and ground state.", "Against the structure on which the magnetic orders were first compared, the lowest one's relaxation strains the crystal by up to 1.6% and shifts atoms by up to 0.12 Å.", "Calculated moments can open a gap as narrow as this crystal's in one that is really a metal, as r²SCAN's do in TaSe₂, though a real gap may also be wider."]}, "run_times": {"this_property": ["r²SCAN+rVV10 relaxation in a fixed cell, 9 runs (36 atoms, 40 k-points, spin-polarised): from 75 s (1 step) to 3.4 min (6 steps) on 16 vCPUs, summing to 22 min.", "r²SCAN+rVV10 single point with band energies, 3 runs (36 atoms, 40 k-points, bands at 66 k-points, spin-polarised): 3.0 to 3.4 min each on 16 vCPUs (AMD EPYC), summing to 9.7 min.", "Together these used 8.5 vCPU-hours."]}}